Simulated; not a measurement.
{"formula": "CaMn2(P2O7)2", "space_group": "P1", "property": "magnetic ordering temperature, exchange couplings and magnons", "method": {"name": "r²SCAN+U (U = 1.7 eV on Mn) fit to collinear orders' energies, with a classical Monte Carlo", "program": "The DFT code and UppASD 6.0.2", "known_error": "On oxides and fluorides with a U it was mostly too low, and came within a quarter of the measured ordering temperature for 7 of 9 in our first test but only 1 of 11 in a second, where it gave 0.1 to 2 times the measured one, and it was far too high for a ferromagnetic iodide."}, "notes": ["These values belong to the calculated collinear order, which may well not be the real one, and another order would have others.", "The couplings are from the energies of collinear orders, with the relaxed crystal held. 27 runs were made, in cells of up to 42 atoms. The k-meshes have 18 to 36 points.", "The model leaves out anisotropy, which can hold a collinear order against a small gain.", "The Curie–Weiss temperature is much rougher than an ordering temperature, and can have the wrong sign where couplings compete.", "A coupling's neighbours are the number of such pairs that an atom of its first site has, on average.", "With the same couplings, quantum spins S would have mean-field and Curie–Weiss temperatures (S + 1)/S times as large as these classical ones.", "With a U the couplings and magnons may still be too strong. Classical spins order too low, which can hide that in the temperature.", "An element's sites are numbered as they come in the structure.", "The remaining notes are on the crystal's structure and ground state.", "In our tests on oxides, the gap in r²SCAN with a U missed measured ones by 0.5 eV on average, and was about as often too wide as too narrow.", "r²SCAN+U can choose the wrong magnetic order, or give one to a crystal that really has none."], "caution": "Some of these results are doubtful; see the notes after them.", "values": {"curie_temperature_K": null, "mean_field_temperature_K": null, "curie_weiss_temperature_K": 15, "model_keeps_the_order": false, "magnon_bandwidth_meV": null, "mean_spins_with_what_they_induce_μB": {"Mn1": 4.0, "Mn2": 4.0}, "chief_couplings": [{"pair": "Mn1–Mn2", "distance_Å": 3.62, "neighbours": 1, "spins": "opposed", "J_meV": 0.28}, {"pair": "Mn1–Mn2", "distance_Å": 4.91, "neighbours": 1, "spins": "opposed", "J_meV": -1.38}, {"pair": "Mn1–Mn2", "distance_Å": 5.27, "neighbours": 1, "spins": "opposed", "J_meV": -0.17}, {"pair": "Mn1–Mn2", "distance_Å": 5.54, "neighbours": 1, "spins": "opposed", "J_meV": 0.03}, {"pair": "Mn1–Mn2", "distance_Å": 6.89, "neighbours": 1, "spins": "opposed", "J_meV": -0.09}, {"pair": "Mn1–Mn1", "distance_Å": 6.2, "neighbours": 4, "spins": "parallel", "J_meV": 1.48}, {"pair": "Mn2–Mn2", "distance_Å": 6.2, "neighbours": 2, "spins": "parallel", "J_meV": 1.35}, {"pair": "Mn2–Mn2", "distance_Å": 6.2, "neighbours": 2, "spins": "parallel", "J_meV": 0.96}]}, "structure": {"cell": {"a": 6.196, "b": 6.195, "c": 7.379, "alpha": 88.66, "beta": 65.09, "gamma": 82.62}, "sites": [["Ca", "1a", -0.0045, 0.0103, 0.0058], ["Mn", "1a", 0.2689, 0.4825, 0.1662], ["Mn", "1a", 0.591, 0.1831, 0.6934], ["P", "1a", 0.1314, 0.2227, 0.5827], ["P", "1a", 0.3763, 0.9732, 0.1918], ["P", "1a", 0.4753, 0.6935, 0.6807], ["P", "1a", 0.719, 0.4515, 0.2829], ["O", "1a", 0.1263, 0.4253, 0.4704], ["O", "1a", 0.2119, 0.7594, 0.7669], ["O", "1a", 0.2372, 0.7971, 0.1652], ["O", "1a", 0.265, 0.0243, 0.425], ["O", "1a", 0.2658, 0.2171, 0.717], ["O", "1a", 0.2989, 0.1729, 0.0912], ["O", "1a", 0.5457, 0.4856, 0.773], ["O", "1a", 0.568, 0.6361, 0.4466], ["O", "1a", 0.5873, 0.4378, 0.1497], ["O", "1a", 0.6197, 0.8733, 0.6885], ["O", "1a", 0.6377, 0.9122, 0.116], ["O", "1a", 0.7423, 0.2365, 0.3805], ["O", "1a", 0.8871, 0.1578, 0.7249], ["O", "1a", 0.9655, 0.5189, 0.1511]], "relaxed_in": "r²SCAN+U (U = 1.7 eV on Mn)", "starting_structure": "a calculated one from the Materials Project"}, "ground_state": {"method": "r²SCAN+U", "program": "dft", "energy_above_hull_meV_per_atom": 27, "magnetic_order": "ferrimagnetic"}, "notes_on_the_results": {"notes": ["They are fitted to E = −Σ J e·e over pairs of unit vectors, so a positive J favours parallel spins. There are 16 couplings, out to 7.5 Å, which take in those of longer bonds. Of the couplings, 7 are too small to tell from none, and taken as none. The fit misses the energies by 0.01 meV per spin, where those energies span 7.0 meV per spin. One of the orders lies 0.32 meV per spin below the calculated order.", "All of one atom's couplings add up to: Mn1 +7.23, Mn2 +5.95 meV. In such a sum each counts as positive where it favours this order. In the model, parallel spins lie 1.3 meV per spin above this order, with the structure held.", "Cooled in UppASD, the model ends in another collinear order, 0.32 meV per spin below this order. That gain is 8.8% of the cooled state's energy. In that state the Mn1–Mn2 pairs at 3.62 Å that are opposed in this order have a mean cosine of +1.00, and the Mn1–Mn2 pairs at 5.54 Å that are opposed in this order have a mean cosine of +1.00.", "In a classical Monte Carlo (UppASD) the cooled state orders at 19 K, against 28 K in mean field. Since that state isn't the collinear order that was calculated, neither of its temperatures is given as a value.", "The remaining notes are on the crystal's structure and ground state.", "Its opposed Mn moments are equal, as in an antiferromagnet, and it counts as ferrimagnetic only because no symmetry relates their sites."]}, "run_times": {"this_property": ["r²SCAN+U single point, 27 runs (spin-polarised): from 11 s (21 atoms, 36 k-points) to 38 s (42 atoms, 24 k-points) on 16 vCPUs (AMD EPYC), summing to 12 min.", "UppASD, classical Heisenberg Monte Carlo temperature scan with the model's ground state (2 spins and 9 couplings per cell, supercells of some thousands of spins): 19 s on 16 vCPUs (Intel Xeon).", "Together these used 3.3 vCPU-hours."]}}